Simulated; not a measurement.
{"formula": "TaMnPt2", "space_group": "Pmmm", "property": "magnetocrystalline anisotropy and orbital moments", "method": {"name": "r²SCAN with spin–orbit coupling, in the projected form, by second variation, summed by tetrahedra", "program": "dft", "known_error": "On 20 ferromagnetic metals in our tests, given their measured structures and orders, it had the measured easy direction for 16 and the anisotropy constant within a factor of two for 10, but another order can reverse its sign. r²SCAN has no unique form for spins that can tilt. On 60 random magnets with small cells, in the DFT code but with smearing, older PAW data and coarser k-meshes, the spin–orbit part in its multicollinear form, which we trust less, differed from the projected form's by a median of 21%, and had the other sign for 6. In the projected form, second variation came within 10% of self-consistent runs for 56 of the 58 of those that had both."}, "notes": ["With so heavy an element, second variation can be a third off a self-consistent result.", "The anisotropy is for 0 K, and includes the dipolar energy. We haven't tested the orbital moments against measurements.", "The remaining notes are on the crystal's structure and ground state.", "r²SCAN can give a metal moments that are too large, or that the real one lacks, and can choose the wrong order."], "caution": "The crystal's structure or ground state is in some doubt; see the notes after the results.", "structure": {"cell": {"a": 2.813, "b": 3.914, "c": 5.605}, "sites": [["Ta", "1a", 0, 0, 0], ["Mn", "1c", 0, 0, 0.5], ["Pt", "2t", 0.5, 0.5, 0.2523]], "relaxed_in": "r²SCAN", "starting_structure": "a calculated one from the Alexandria database"}, "values": {"anisotropy_constant_MJ_per_m3": 1.1, "anisotropy_energy_meV_per_magnetic_atom": 0.43, "easy_axis": "c", "hard_axis": "b", "direction_is_clear_of_the_k_point_error": true, "orbital_moments_μB": {"spins along c": {"Ta": -0.01, "Mn": 0.02}, "spins along a": {"Ta": -0.005, "Mn": 0.031}}}, "ground_state": {"method": "r²SCAN", "program": "dft", "energy_above_hull_meV_per_atom": 56, "magnetic_order": "antiferromagnetic"}, "notes_on_the_results": {"notes": ["In the calculated order, spins are opposed in all of the Mn–Mn pairs at 2.81 Å and in all at 3.91 Å. The real crystal's pattern can be another.", "Spin–orbit coupling is added to the collinear state by second variation. In r²SCAN the spin moments within atomic spheres are Ta ±0.18, Mn ±3.86 μB.", "The easiest direction is c. Spins along a cost 0.43 meV per magnetic atom more, and along b, the hardest, 0.91. The barrier between the first two is K = 1.10 MJ/m³, to within about 0.15 from the k-points and how they are summed.", "In meV per magnetic atom, the energy along a less that along c is made of +0.47 from spin–orbit coupling in second variation with smearing, −0.12 from removing the smearing and +0.08 from the dipolar fields between the atoms (without a sample's shape). Half the change in each element's spin–orbit energy is Ta +0.33, Mn +0.01, Pt +0.19. That splits what two elements cause together equally between them, and would add up to the first part if second order were exact.", "Orbital moments are means over a site's atoms, projected on orthogonalised (Löwdin) atomic orbitals, in second variation, and positive where parallel to the atom's spin.", "The dipolar part is summed over the spin density of the run without spin–orbit coupling. It leaves out each atom's field on itself, taking an atom to be all the points that lie nearest to it. With touching spheres as the atoms, it would be +0.076 meV per magnetic atom, in place of +0.078.", "In its projected form, r²SCAN sees the spin density only along the direction that is being tested, so a tilt of the spins away from that direction has no exchange field.", "The finest k-mesh has 10,368 points. The directions' energies are summed on it by tetrahedra, which have no smearing but converge more slowly with the k-mesh. The density, the spin and orbital moments and the elements' shares have a Gaussian smearing of 0.1 eV. The PAW data and the cutoff, of 627 eV, are the defaults of the DFT code.", "The remaining notes are on the crystal's structure and ground state.", "Another structure of this formula, one from Alexandria in space group I4/mmm, lies 19 meV per atom below the crystal."]}, "run_times": {"this_property": ["r²SCAN single point (8 atoms, 384 k-points, spin-polarised): 76 s on 4 vCPUs (Intel Xeon).", "NumPy and SciPy, dipolar sum over the spin density: 10 s on 4 vCPUs (Intel Xeon).", "r²SCAN single point with force-theorem magnetic anisotropy, continued from the converged state, 2 runs (8 atoms, 384 k-points, spin-polarised): 7.7 min (3,072-point k-mesh for the non-self-consistent bands) and 20 min (10,368-point k-mesh for the non-self-consistent bands) on 4 vCPUs (Intel Xeon).", "Together these used 2.0 vCPU-hours."]}}